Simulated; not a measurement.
{"material": "amorphous SiO₂/largely crystalline HfO₂ with an oxide layer of 75% Zr and 25% La", "family": "dipole layers between amorphous silica and largely crystalline hafnia", "design": {"dopant": "La", "codopant": "Zr", "share": 75}, "added_cations_1e14_per_cm2": {"La": 1.81, "Zr": 5.44}, "method": "Learned potentials made this structure. NEP89 quenched the two films, and PET-MAD relaxed them, and then, with every mass set to 25 u, melted the middle of the stack at 5000 K, held it at 3200 K for 4.5 ps, cooled it to 1400 K in 9 ps and then to 100 K, and relaxed it. r²SCAN at 500 eV (PAW, Γ point, dipole correction) then relaxed it for up to 12 steps, towards 0.12 eV/Å. Atoms tagged 0 stayed where the potentials put them, and those tagged 2 moved as one body. The undoped stacks' and crystalline oxides' values were calculated beforehand in the DFT code, with the same PAW files. A threshold shift is the vacuum step of a blank, which is the same stack with a layer of HfO₂, less this stack's.", "check_against_measurements": "This method missed its check: for six elements, differences between mean shifts were 0.32 V off, where 0.25 was allowed and predicting no change gives 0.44. That supports a large change's direction, and not its size. The other quantities are unchecked. No measured shift was compared for Zr.", "limits": "There is no silicon channel, gate metal or fixed charge, and the layer was put at the interface by hand. The potentials have no explicit long-range electrostatics. PET-MAD's energies favour large dipoles more than r²SCAN's do, so it probably exaggerates differences between layers. The slab's free faces can set its gap. The melt's height is fixed by an assumed volume for each oxide, which the added thickness mostly repeats.", "note": "This is one small glass. Its step scatters from glass to glass by 0.6 to 1.2 V, depending on the layer, so only the mean of many is a prediction. A state's shares are as the DFT code divides it among the atoms, and another division would give other shares.", "zero_of_the_shifts": "The blank only adds HfO₂ to HfO₂, which should shift nothing, yet its vacuum step lies 0.26 ± 0.05 V from that of the stack with no layer, for an unknown cause. So the zero of these shifts is unsure by about that much, and those from the blank were mostly more negative than the measured ones. This layer's mean shift is negative from the blank and positive from the stack with no layer, so the calculation doesn't show which way it moves a threshold.", "threshold_shift_of_all_cells_V": {"mean": -0.254, "standard_error": 0.067, "cells": 128, "mean_from_the_stack_with_no_layer": 0.01}, "r2SCAN": {"vacuum_step_hafnia_less_silica_eV": -0.435, "slab_gap_eV": 4.218, "highest_filled_state_shares": {"Si": 0.01, "O": 0.95, "Hf": 0.01, "Zr": 0.02, "La": 0.01}, "lowest_empty_state_shares": {"Si": 0.36, "O": 0.62, "Hf": 0.0, "Zr": 0.0, "La": 0.02}, "threshold_shift_V": -1.418, "largest_force_left_eV_per_angstrom": 0.23, "dopants": {"La": {"effective_coordination_number": 5.0, "oxygen_bond_angstrom": 2.399, "share_of_its_oxygens_on_Si": 0.45, "share_of_its_oxygens_on_Hf": 0.45}, "Zr": {"effective_coordination_number": 5.32, "oxygen_bond_angstrom": 2.084, "share_of_its_oxygens_on_Si": 0.15, "share_of_its_oxygens_on_Hf": 0.78}}, "Si_O_Si_bridges": 43, "oxygens_on_one_Si": 9, "O_O_bonds": 0}, "structure_from_the_learned_potentials": {"cell_angstrom": [10.5, 10.5, 29.0], "elements": "Si Si Si O O O O O Si O O O O O O O O O Si O Si O O O Si O O O O O Si O Si O O Si Si O Si Si Si O O O Si O O O Si O O Si O Si Si O O O O O O O O Si O O O Si Si O Si Si Hf O O Hf Hf O Hf O O O O O O Hf O Hf O Hf Hf O O Hf Hf O O O O Hf O O Hf O O O O Hf Hf Hf O Hf O O O O O Hf O O O O O Hf O Hf Hf O Hf O O O Hf O Hf O O O O O Hf O O O O O O Zr Zr O O La Zr La Zr O Zr O O O O O O Zr O O O", "tags": "10100011001001011011010010101011010110001111011001101101000110010101100012212221222112122222121212221112112111221111212111212122111122222121112111111111111111111111111", "positions_angstrom": [[4.781, 8.452, 11.195], [5.356, 6.507, 5.728], [5.447, 1.835, 9.067], [4.18, 5.397, 5.567], [1.628, 4.806, 5.495], [1.114, 8.47, 7.662], [4.912, 2.968, 10.089], [5.62, 4.486, 12.289], [8.049, 5.33, 5.94], [6.78, 2.412, 8.392], [10.178, 1.538, 12.744], [6.089, 2.103, 5.876], [2.906, 4.525, 7.791], [2.016, 1.674, 14.007], [0.042, 10.028, 5.863], [8.636, 2.944, 11.135], [2.113, 4.256, 14.003], [6.75, 5.894, 5.134], [2.752, 5.644, 8.916], [5.766, 9.503, 11.933], [1.043, 8.726, 6.07], [5.364, 8.002, 9.71], [2.514, 9.02, 5.51], [9.442, 9.755, 8.196], [0.581, 1.629, 9.402], [4.476, 9.098, 7.414], [3.353, 9.186, 10.857], [7.927, 3.803, 6.448], [9.716, 8.439, 16.366], [8.487, 1.21, 6.645], [9.746, 4.016, 10.611], [1.949, 0.878, 9.928], [0.017, 8.71, 8.82], [8.156, 6.026, 12.844], [3.513, 2.834, 5.854], [0.849, 0.688, 13.482], [9.125, 1.451, 11.541], [0.571, 7.324, 5.409], [4.574, 1.642, 6.227], [4.758, 7.742, 8.248], [2.972, 2.925, 13.718], [9.882, 0.889, 10.213], [5.888, 0.564, 9.952], [5.694, 1.728, 12.333], [0.358, 5.767, 5.848], [0.466, 3.194, 9.835], [0.841, 9.023, 10.153], [5.62, 6.753, 7.31], [9.351, 6.058, 8.374], [10.296, 4.817, 11.898], [9.041, 4.929, 9.468], [4.083, 9.208, 5.833], [2.316, 5.496, 10.374], [9.656, 5.604, 13.249], [9.804, 0.37, 7.067], [9.668, 7.396, 9.175], [4.896, 7.964, 5.108], [0.142, 5.61, 7.469], [4.504, 1.344, 7.832], [7.892, 0.461, 11.823], [4.683, 7.2, 12.193], [0.369, 1.413, 7.772], [4.37, 0.25, 5.409], [4.966, 3.163, 11.726], [9.456, 5.36, 5.113], [0.417, 6.563, 13.617], [3.315, 7.041, 8.414], [1.948, 9.993, 10.83], [6.319, 0.436, 11.504], [8.207, 6.273, 7.26], [3.06, 4.377, 6.168], [7.349, 2.369, 6.856], [6.358, 7.408, 18.476], [9.814, 5.164, 23.835], [6.318, 7.971, 23.891], [8.031, 10.137, 19.761], [1.068, 9.122, 23.46], [9.816, 10.414, 23.836], [8.065, 3.871, 23.464], [0.499, 5.92, 17.981], [1.066, 7.652, 22.069], [1.065, 5.127, 21.877], [2.815, 5.164, 23.831], [5.095, 5.7, 17.897], [3.029, 3.644, 16.673], [2.816, 1.288, 22.361], [9.8, 6.293, 20.224], [8.068, 9.121, 23.464], [6.313, 2.721, 23.892], [6.315, 1.285, 22.366], [1.066, 3.872, 23.459], [8.064, 2.4, 22.078], [4.766, 0.579, 18.01], [2.817, 6.538, 22.361], [8.078, 4.894, 19.708], [4.574, 10.377, 21.878], [7.733, 2.463, 14.295], [2.817, 7.974, 23.886], [4.572, 5.128, 21.879], [4.566, 3.872, 23.461], [7.204, 0.187, 15.628], [4.383, 3.082, 18.833], [1.097, 10.027, 19.75], [8.067, 7.651, 22.075], [5.687, 8.414, 16.862], [6.719, 5.034, 15.282], [8.065, 5.124, 21.881], [1.014, 9.656, 16.406], [8.158, 3.621, 15.761], [6.341, 2.248, 18.543], [4.569, 7.652, 22.073], [9.814, 1.286, 22.364], [2.926, 9.043, 19.858], [7.981, 3.548, 18.028], [9.717, 3.74, 19.942], [6.258, 6.248, 20.221], [8.065, 10.375, 21.881], [6.027, 1.566, 14.713], [6.316, 5.162, 23.838], [9.806, 1.004, 20.258], [6.127, 8.94, 19.81], [0.698, 0.715, 18.079], [1.064, 10.377, 21.877], [9.8, 2.266, 18.513], [9.819, 7.973, 23.887], [4.489, 10.17, 19.83], [4.57, 9.122, 23.462], [1.064, 2.401, 22.07], [0.92, 4.99, 19.719], [1.288, 3.276, 18.655], [6.094, 2.722, 16.461], [7.948, 8.762, 18.133], [6.318, 6.535, 22.365], [4.567, 2.402, 22.072], [9.815, 6.536, 22.363], [6.317, 10.412, 23.84], [2.818, 10.414, 23.83], [6.307, 1.0, 20.238], [2.814, 2.724, 23.885], [2.827, 5.663, 20.086], [4.676, 4.862, 19.743], [2.766, 1.095, 20.047], [9.816, 2.723, 23.888], [9.753, 8.99, 19.939], [1.527, 10.218, 12.358], [4.323, 5.842, 14.641], [8.028, 6.273, 18.195], [2.79, 2.013, 18.016], [7.684, 8.882, 15.925], [8.071, 1.038, 18.325], [2.556, 8.592, 15.766], [0.967, 4.664, 16.057], [9.795, 7.619, 18.364], [2.51, 6.152, 12.789], [4.78, 4.564, 16.06], [0.25, 10.385, 14.707], [4.157, 9.689, 16.197], [2.641, 0.54, 16.602], [9.497, 4.704, 14.63], [4.389, 2.91, 14.531], [9.972, 2.95, 16.561], [6.923, 7.819, 14.48], [6.446, 3.711, 20.002], [6.254, 6.163, 13.572], [1.041, 8.647, 18.21], [4.741, 0.01, 14.592], [3.396, 3.001, 12.142]]}, "structure_after_r2SCAN": {"cell_angstrom": [10.5, 10.5, 29.0], "elements": "Si Si Si O O O O O Si O O O O O O O O O Si O Si O O O Si O O O O O Si O Si O O Si Si O Si Si Si O O O Si O O O Si O O Si O Si Si O O O O O O O O Si O O O Si Si O Si Si Hf O O Hf Hf O Hf O O O O O O Hf O Hf O Hf Hf O O Hf Hf O O O O Hf O O Hf O O O O Hf Hf Hf O Hf O O O O O Hf O O O O O Hf O Hf Hf O Hf O O O Hf O Hf O O O O O Hf O O O O O O Zr Zr O O La Zr La Zr O Zr O O O O O O Zr O O O", "tags": "10100011001001011011010010101011010110001111011001101101000110010101100012212221222112122222121212221112112111221111212111212122111122222121112111111111111111111111111", "positions_angstrom": [[4.7, 8.388, 11.176], [5.356, 6.507, 5.728], [5.45, 1.797, 9.04], [4.18, 5.397, 5.567], [1.628, 4.806, 5.495], [1.114, 8.47, 7.662], [4.799, 2.888, 10.012], [5.334, 4.328, 12.201], [8.049, 5.33, 5.94], [6.78, 2.412, 8.392], [10.003, 1.507, 12.697], [6.089, 2.103, 5.876], [2.906, 4.525, 7.791], [1.68, 1.743, 14.049], [0.042, 10.028, 5.863], [8.511, 2.886, 11.005], [1.934, 4.267, 13.82], [6.75, 5.894, 5.134], [2.728, 5.648, 8.935], [5.728, 9.407, 11.899], [1.043, 8.726, 6.07], [5.353, 7.963, 9.718], [2.514, 9.02, 5.51], [9.442, 9.755, 8.196], [0.555, 1.633, 9.396], [4.476, 9.098, 7.414], [3.328, 9.215, 10.823], [7.927, 3.803, 6.448], [9.325, 8.149, 16.132], [8.487, 1.21, 6.645], [9.643, 3.977, 10.57], [1.931, 0.885, 9.884], [0.017, 8.71, 8.82], [7.894, 5.856, 12.767], [3.513, 2.834, 5.854], [0.658, 0.644, 13.429], [9.009, 1.413, 11.45], [0.571, 7.324, 5.409], [4.574, 1.642, 6.227], [4.758, 7.742, 8.248], [2.689, 2.888, 13.516], [9.857, 0.861, 10.179], [5.867, 0.478, 9.856], [5.472, 1.571, 12.208], [0.358, 5.767, 5.848], [0.4, 3.186, 9.834], [0.822, 9.03, 10.162], [5.62, 6.753, 7.31], [9.351, 6.058, 8.374], [10.108, 4.74, 11.896], [8.988, 4.919, 9.431], [4.083, 9.208, 5.833], [2.228, 5.534, 10.373], [9.382, 5.448, 13.225], [9.804, 0.37, 7.067], [9.673, 7.393, 9.175], [4.896, 7.964, 5.108], [0.142, 5.61, 7.469], [4.504, 1.344, 7.832], [7.797, 0.402, 11.714], [4.495, 7.138, 12.15], [0.369, 1.413, 7.772], [4.37, 0.25, 5.409], [4.706, 2.998, 11.635], [9.456, 5.36, 5.113], [0.041, 6.467, 13.701], [3.315, 7.041, 8.414], [1.93, 10.024, 10.802], [6.232, 0.334, 11.413], [8.207, 6.273, 7.26], [3.06, 4.377, 6.168], [7.349, 2.369, 6.856], [5.954, 6.954, 18.239], [9.392, 4.653, 23.573], [5.895, 7.46, 23.628], [7.649, 9.67, 19.517], [0.645, 8.611, 23.197], [9.394, 9.903, 23.574], [7.643, 3.36, 23.202], [0.088, 5.434, 17.702], [0.644, 7.141, 21.807], [0.642, 4.617, 21.615], [2.392, 4.653, 23.568], [4.659, 5.31, 17.699], [2.772, 3.205, 16.476], [2.394, 0.778, 22.098], [9.399, 5.817, 19.949], [7.646, 8.61, 23.202], [5.891, 2.21, 23.629], [5.893, 0.774, 22.104], [0.643, 3.361, 23.196], [7.641, 1.89, 21.815], [4.405, 0.184, 17.755], [2.394, 6.027, 22.098], [7.691, 4.43, 19.453], [4.152, 9.866, 21.616], [7.374, 2.158, 14.134], [2.395, 7.463, 23.624], [4.149, 4.618, 21.617], [4.144, 3.361, 23.199], [6.654, -0.104, 15.489], [3.967, 2.604, 18.695], [0.726, 9.529, 19.468], [7.644, 7.14, 21.812], [5.28, 8.04, 16.665], [6.39, 4.758, 15.129], [7.643, 4.614, 21.618], [0.664, 9.188, 16.128], [7.807, 3.31, 15.59], [5.939, 1.794, 18.302], [4.146, 7.142, 21.81], [9.391, 0.775, 22.101], [2.549, 8.563, 19.586], [7.622, 3.089, 17.797], [9.332, 3.256, 19.692], [5.861, 5.777, 19.968], [7.643, 9.865, 21.619], [5.629, 1.324, 14.521], [5.893, 4.651, 23.576], [9.384, 0.512, 19.991], [5.721, 8.471, 19.572], [0.278, 0.217, 17.81], [0.642, 9.866, 21.614], [9.4, 1.78, 18.258], [9.397, 7.463, 23.625], [4.104, 9.706, 19.562], [4.147, 8.611, 23.199], [0.641, 1.89, 21.807], [0.506, 4.515, 19.454], [0.893, 2.817, 18.346], [5.688, 2.436, 16.272], [7.556, 8.293, 17.918], [5.895, 6.025, 22.102], [4.144, 1.892, 21.809], [9.393, 6.026, 22.1], [5.894, 9.901, 23.577], [2.395, 9.904, 23.567], [5.903, 0.525, 19.983], [2.392, 2.213, 23.622], [2.405, 5.187, 19.84], [4.266, 4.403, 19.516], [2.348, 0.607, 19.774], [9.394, 2.213, 23.626], [9.388, 8.504, 19.652], [1.498, 10.289, 12.324], [4.073, 5.747, 14.56], [7.624, 5.816, 17.933], [2.44, 1.563, 17.791], [7.293, 8.627, 15.786], [7.66, 0.565, 18.074], [2.237, 8.194, 15.282], [0.652, 4.067, 15.87], [9.417, 7.159, 18.084], [2.25, 6.44, 13.1], [4.459, 4.3, 15.855], [0.039, 10.198, 14.535], [3.843, 9.323, 15.863], [2.284, 0.012, 16.431], [9.172, 4.425, 14.516], [4.132, 2.804, 14.269], [9.568, 2.454, 16.301], [6.581, 7.636, 14.313], [6.054, 3.255, 19.738], [5.976, 5.946, 13.427], [0.702, 8.143, 17.906], [4.259, -0.168, 14.314], [3.122, 2.753, 11.958]]}, "run_times": ["melt and quench of 2 cells with the learned potential PET-MAD, 64 runs (167 atoms): 2,457 to 5,868 s each on 4 vCPUs (AMD EPYC, Intel Xeon).", "r²SCAN relaxation, 128 runs (167 atoms): 83 to 925 s each on 16 vCPUs (AMD EPYC, Intel Xeon).", "HSE06 single point, 4 runs (167 atoms): 431 to 597 s each on 16 vCPUs (AMD EPYC)."]}